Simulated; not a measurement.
{"material": "amorphous SiO₂/largely crystalline HfO₂ with an oxide layer of 75% Ge and 25% Ti", "family": "dipole layers between amorphous silica and largely crystalline hafnia", "design": {"dopant": "Ge", "codopant": "Ti", "share": 25}, "added_cations_1e14_per_cm2": {"Ge": 5.44, "Ti": 1.81}, "method": "Learned potentials made this structure. NEP89 quenched the two films, and PET-MAD relaxed them, and then, with every mass set to 25 u, melted the middle of the stack at 5000 K, held it at 3200 K for 4.5 ps, cooled it to 1400 K in 9 ps and then to 100 K, and relaxed it. r²SCAN at 500 eV (PAW, Γ point, dipole correction) then relaxed it for up to 12 steps, towards 0.12 eV/Å. Atoms tagged 0 stayed where the potentials put them, and those tagged 2 moved as one body. The undoped stacks' and crystalline oxides' values were calculated beforehand in the DFT code, with the same PAW files. A threshold shift is the vacuum step of a blank, which is the same stack with a layer of HfO₂, less this stack's.", "check_against_measurements": "This method missed its check: for six elements, differences between mean shifts were 0.32 V off, where 0.25 was allowed and predicting no change gives 0.44. That supports a large change's direction, and not its size. The other quantities are unchecked. No measured shift was compared for Ge. Measured with Ti alone, in other stacks: about +0.25 V for 1 nm of its oxide (Maeng et al., Applied Physics Letters 96, 082905, 2010).", "limits": "There is no silicon channel, gate metal or fixed charge, and the layer was put at the interface by hand. The potentials have no explicit long-range electrostatics. PET-MAD's energies favour large dipoles more than r²SCAN's do, so it probably exaggerates differences between layers. The slab's free faces can set its gap. The melt's height is fixed by an assumed volume for each oxide, which the added thickness mostly repeats.", "note": "This is one small glass. Its step scatters from glass to glass by 0.6 to 1.2 V, depending on the layer, so only the mean of many is a prediction. A state's shares are as the DFT code divides it among the atoms, and another division would give other shares.", "zero_of_the_shifts": "The blank only adds HfO₂ to HfO₂, which should shift nothing, yet its vacuum step lies 0.26 ± 0.05 V from that of the stack with no layer, for an unknown cause. So the zero of these shifts is unsure by about that much, and those from the blank were mostly more negative than the measured ones. This layer's mean shift is negative from the blank and positive from the stack with no layer, so the calculation doesn't show which way it moves a threshold.", "threshold_shift_of_all_cells_V": {"mean": -0.03, "standard_error": 0.064, "cells": 124, "mean_from_the_stack_with_no_layer": 0.237}, "r2SCAN": {"vacuum_step_hafnia_less_silica_eV": -1.823, "slab_gap_eV": 3.458, "highest_filled_state_shares": {"O": 0.95, "Si": 0.0, "Hf": 0.04, "Ti": 0.0, "Ge": 0.0}, "lowest_empty_state_shares": {"O": 0.21, "Si": 0.01, "Hf": 0.01, "Ti": 0.73, "Ge": 0.04}, "threshold_shift_V": 0.198, "largest_force_left_eV_per_angstrom": 0.072, "dopants": {"Ge": {"effective_coordination_number": 4.55, "oxygen_bond_angstrom": 1.81, "share_of_its_oxygens_on_Si": 0.15, "share_of_its_oxygens_on_Hf": 0.69}, "Ti": {"effective_coordination_number": 3.88, "oxygen_bond_angstrom": 1.852, "share_of_its_oxygens_on_Si": 0.25, "share_of_its_oxygens_on_Hf": 0.25}}, "Si_O_Si_bridges": 44, "oxygens_on_one_Si": 8, "O_O_bonds": 0}, "structure_from_the_learned_potentials": {"cell_angstrom": [10.5, 10.5, 29.0], "elements": "O Si O O O O O O O O O O O Si Si Si O O Si Si O O O O Si Si O Si Si O Si O Si O O O O Si O Si Si O O O Si O O O O O Si O O O O O O O Si O Si O Si O O Si Si Si Si O O O O Hf O O O Hf O O O Hf O O Hf O O Hf Hf O O Hf O O O O Hf O O O O Hf Hf O Hf O Hf Hf O Hf O O O Hf O O Hf O O Hf O O O Hf Hf O Hf O O O O Hf Hf O O Hf O O O O O Hf O O Ti Ge Ge O O O O O O O O O Ge O Ge O O Ge O O Ge O O Ti", "tags": "100110001110111100110010000011100110110001111101011010011110000111001100121121222111221122211111122121222221211212221121221121112212211221112221111111111111111111111111", "positions_angstrom": [[7.92, 7.975, 11.815], [8.002, 7.991, 6.001], [7.133, 3.147, 7.372], [7.839, 6.562, 9.431], [2.105, 6.007, 10.714], [8.863, 3.274, 5.464], [6.727, 7.056, 5.614], [1.797, 2.548, 8.451], [1.946, 0.045, 12.232], [3.534, 7.023, 15.192], [3.893, 9.005, 13.336], [3.029, 1.208, 6.537], [9.955, 9.877, 12.247], [7.491, 9.181, 10.767], [10.078, 3.402, 11.648], [4.488, 8.27, 14.699], [7.755, 9.486, 5.339], [6.931, 1.698, 5.115], [2.408, 5.952, 14.68], [3.556, 10.311, 12.398], [6.109, 5.636, 7.747], [7.339, 0.576, 7.475], [0.09, 3.407, 10.124], [2.779, 5.827, 8.353], [5.842, 5.8, 6.16], [6.678, 1.872, 8.242], [9.803, 2.257, 7.92], [6.895, 0.259, 5.917], [4.489, 9.268, 9.644], [2.164, 6.426, 13.165], [1.132, 6.074, 12.009], [10.271, 7.116, 8.132], [10.006, 3.238, 6.601], [0.022, 1.959, 12.32], [5.889, 2.767, 12.003], [5.298, 10.439, 5.919], [6.657, 4.362, 10.04], [7.052, 3.1, 10.93], [10.113, 4.796, 7.047], [2.876, 5.554, 6.753], [8.895, 7.682, 8.79], [7.149, 1.927, 9.777], [8.476, 3.471, 11.615], [6.098, 8.956, 9.914], [9.366, 8.312, 12.495], [9.65, 0.73, 14.768], [8.03, 8.326, 7.586], [4.927, 6.13, 9.979], [1.516, 6.285, 6.168], [2.63, 10.218, 17.966], [0.518, 0.531, 11.68], [4.183, 9.732, 8.085], [7.49, 10.492, 11.722], [0.881, 2.665, 5.952], [4.234, 6.1, 6.029], [8.856, 8.967, 9.804], [3.857, 3.69, 16.92], [4.115, 10.256, 10.868], [3.335, 6.464, 9.733], [3.01, 3.944, 6.559], [10.464, 6.344, 6.708], [6.355, 4.455, 5.345], [4.367, 0.51, 7.122], [0.302, 4.694, 12.304], [0.458, 0.804, 10.051], [6.4, 5.753, 9.322], [2.219, 2.569, 6.871], [7.271, 3.165, 5.759], [0.388, 2.177, 9.142], [3.406, 8.073, 9.782], [9.401, 7.14, 5.702], [5.075, 1.674, 8.025], [7.184, 2.064, 20.223], [9.235, 10.091, 23.457], [0.68, 9.943, 19.762], [9.226, 9.62, 18.288], [5.735, 8.628, 22.064], [9.917, 5.482, 16.489], [2.235, 0.851, 21.877], [2.236, 3.376, 22.065], [7.486, 0.885, 23.833], [7.516, 8.549, 18.484], [4.541, 9.308, 15.967], [7.366, 8.906, 16.401], [7.484, 7.509, 22.353], [3.984, 6.136, 23.825], [7.5, 10.014, 19.996], [0.501, 8.531, 18.261], [2.236, 10.093, 23.458], [3.986, 8.943, 23.885], [9.233, 0.845, 21.874], [5.71, 0.59, 19.775], [7.677, 2.024, 13.619], [7.556, 4.764, 20.304], [0.427, 4.59, 20.153], [7.628, 7.26, 20.107], [6.024, 0.331, 16.33], [3.986, 0.885, 23.828], [2.236, 8.626, 22.066], [4.134, 2.047, 20.213], [5.736, 6.102, 21.872], [9.3, 5.92, 19.801], [3.985, 2.26, 22.358], [9.235, 3.371, 22.069], [5.736, 4.845, 23.454], [7.482, 3.695, 23.883], [3.984, 7.512, 22.355], [0.424, 3.25, 18.532], [7.484, 8.943, 23.88], [4.069, 8.489, 18.518], [5.833, 9.727, 18.186], [0.487, 3.692, 23.883], [8.886, 4.623, 18.24], [5.736, 10.094, 23.457], [9.237, 8.622, 22.065], [0.483, 6.133, 23.833], [9.342, 0.519, 19.769], [3.992, 7.157, 20.185], [9.239, 6.095, 21.872], [2.311, 0.761, 19.765], [2.23, 6.1, 21.875], [3.986, 3.695, 23.883], [9.932, 3.411, 16.253], [2.079, 5.876, 19.626], [0.485, 7.506, 22.359], [9.03, 2.28, 18.724], [5.672, 5.764, 19.749], [3.993, 9.895, 20.005], [0.486, 8.942, 23.885], [7.485, 6.136, 23.825], [5.136, 1.549, 17.976], [2.235, 4.844, 23.456], [7.484, 2.258, 22.359], [0.47, 7.227, 20.148], [5.991, 3.963, 18.57], [0.486, 2.257, 22.357], [5.735, 3.377, 22.063], [10.493, 7.267, 12.03], [5.722, 7.174, 18.304], [0.516, 1.895, 20.224], [5.738, 0.851, 21.876], [9.236, 4.843, 23.457], [0.483, 0.883, 23.829], [7.737, 1.318, 16.665], [3.57, 2.902, 15.401], [4.202, 3.08, 18.569], [7.642, 3.429, 19.107], [0.278, 1.247, 17.29], [2.478, 1.392, 15.568], [8.83, 8.579, 14.038], [2.952, 4.399, 14.576], [6.524, 0.022, 14.299], [4.194, 1.123, 13.084], [3.825, 4.695, 19.465], [5.311, 2.161, 15.122], [1.102, 5.056, 17.883], [9.374, 1.715, 16.173], [8.362, 6.285, 15.512], [5.861, 1.686, 13.438], [2.351, 2.455, 18.562], [5.973, 7.622, 14.371], [7.577, 7.777, 15.073], [0.866, 9.221, 16.375], [2.316, 7.465, 18.272], [1.635, 0.261, 16.567], [9.517, 7.084, 17.964], [0.966, 6.034, 15.416], [8.274, 0.378, 13.511]]}, "structure_after_r2SCAN": {"cell_angstrom": [10.5, 10.5, 29.0], "elements": "O Si O O O O O O O O O O O Si Si Si O O Si Si O O O O Si Si O Si Si O Si O Si O O O O Si O Si Si O O O Si O O O O O Si O O O O O O O Si O Si O Si O O Si Si Si Si O O O O Hf O O O Hf O O O Hf O O Hf O O Hf Hf O O Hf O O O O Hf O O O O Hf Hf O Hf O Hf Hf O Hf O O O Hf O O Hf O O Hf O O O Hf Hf O Hf O O O O Hf Hf O O Hf O O O O O Hf O O Ti Ge Ge O O O O O O O O O Ge O Ge O O Ge O O Ge O O Ti", "tags": "100110001110111100110010000011100110110001111101011010011110000111001100121121222111221122211111122121222221211212221121221121112212211221112221111111111111111111111111", "positions_angstrom": [[7.946, 8.019, 11.81], [8.002, 7.991, 6.001], [7.133, 3.147, 7.372], [7.841, 6.573, 9.438], [2.127, 6.012, 10.707], [8.863, 3.274, 5.464], [6.727, 7.056, 5.614], [1.797, 2.548, 8.451], [1.992, 0.129, 12.245], [3.596, 7.103, 15.156], [3.943, 9.057, 13.307], [3.029, 1.208, 6.537], [10.019, 9.904, 12.232], [7.518, 9.217, 10.756], [10.103, 3.437, 11.634], [4.553, 8.342, 14.664], [7.755, 9.486, 5.339], [6.931, 1.698, 5.115], [2.469, 6.042, 14.64], [3.6, 10.368, 12.38], [6.109, 5.636, 7.747], [7.339, 0.576, 7.475], [0.11, 3.428, 10.113], [2.779, 5.827, 8.353], [5.842, 5.8, 6.16], [6.678, 1.872, 8.242], [9.803, 2.257, 7.92], [6.895, 0.259, 5.917], [4.499, 9.286, 9.642], [2.176, 6.511, 13.135], [1.15, 6.107, 11.989], [10.271, 7.116, 8.132], [10.006, 3.238, 6.601], [0.032, 1.991, 12.309], [5.945, 2.797, 12.011], [5.298, 10.439, 5.919], [6.649, 4.377, 10.036], [7.082, 3.126, 10.912], [10.113, 4.796, 7.047], [2.876, 5.554, 6.753], [8.895, 7.682, 8.79], [7.165, 1.944, 9.771], [8.503, 3.517, 11.591], [6.111, 8.992, 9.927], [9.404, 8.352, 12.466], [9.75, 0.782, 14.746], [8.03, 8.326, 7.586], [4.935, 6.153, 9.973], [1.516, 6.285, 6.168], [2.764, 10.339, 17.909], [0.561, 0.572, 11.671], [4.183, 9.732, 8.085], [7.562, 10.533, 11.708], [0.881, 2.665, 5.952], [4.234, 6.1, 6.029], [8.87, 8.982, 9.786], [3.981, 3.787, 16.86], [4.121, 10.298, 10.842], [3.345, 6.478, 9.723], [3.01, 3.944, 6.559], [10.464, 6.344, 6.708], [6.355, 4.455, 5.345], [4.367, 0.51, 7.122], [0.334, 4.721, 12.305], [0.476, 0.824, 10.05], [6.401, 5.767, 9.318], [2.219, 2.569, 6.871], [7.271, 3.165, 5.759], [0.39, 2.19, 9.136], [3.42, 8.088, 9.79], [9.401, 7.14, 5.702], [5.075, 1.674, 8.025], [7.303, 2.162, 20.171], [9.364, 10.178, 23.404], [0.808, 10.04, 19.698], [9.346, 9.707, 18.241], [5.864, 8.714, 22.011], [9.981, 5.554, 16.442], [2.364, 0.937, 21.824], [2.365, 3.463, 22.013], [7.614, 0.972, 23.78], [7.631, 8.644, 18.438], [4.632, 9.383, 15.932], [7.46, 8.971, 16.366], [7.613, 7.596, 22.301], [4.112, 6.222, 23.772], [7.623, 10.111, 19.939], [0.611, 8.62, 18.203], [2.364, 10.18, 23.406], [4.115, 9.03, 23.832], [9.362, 0.932, 21.821], [5.829, 0.688, 19.729], [7.762, 2.075, 13.611], [7.683, 4.849, 20.275], [0.546, 4.681, 20.107], [7.75, 7.35, 20.054], [6.114, 0.412, 16.293], [4.114, 0.972, 23.776], [2.364, 8.713, 22.014], [4.258, 2.149, 20.169], [5.865, 6.189, 21.819], [9.422, 6.006, 19.753], [4.114, 2.347, 22.305], [9.364, 3.458, 22.016], [5.864, 4.931, 23.401], [7.611, 3.782, 23.831], [4.112, 7.598, 22.303], [0.553, 3.334, 18.483], [7.613, 9.03, 23.828], [4.188, 8.59, 18.469], [5.944, 9.822, 18.147], [0.615, 3.779, 23.831], [8.972, 4.723, 18.191], [5.865, 10.181, 23.404], [9.366, 8.709, 22.013], [0.611, 6.22, 23.781], [9.468, 0.607, 19.714], [4.124, 7.247, 20.135], [9.367, 6.182, 21.82], [2.436, 0.855, 19.712], [2.358, 6.186, 21.822], [4.114, 3.781, 23.83], [10.004, 3.488, 16.195], [2.194, 5.971, 19.569], [0.613, 7.592, 22.306], [9.155, 2.377, 18.68], [5.798, 5.863, 19.698], [4.113, 9.993, 19.961], [0.614, 9.029, 23.832], [7.613, 6.223, 23.772], [5.243, 1.644, 17.94], [2.364, 4.93, 23.404], [7.613, 2.345, 22.306], [0.586, 7.322, 20.097], [6.108, 4.064, 18.528], [0.614, 2.344, 22.305], [5.864, 3.464, 22.01], [10.5, 7.286, 11.98], [5.842, 7.268, 18.257], [0.64, 1.983, 20.172], [5.866, 0.938, 21.824], [9.364, 4.929, 23.404], [0.612, 0.97, 23.776], [7.842, 1.373, 16.638], [3.667, 3.006, 15.348], [4.323, 3.181, 18.516], [7.76, 3.528, 19.058], [0.397, 1.334, 17.248], [2.572, 1.504, 15.523], [8.89, 8.633, 14.012], [3.025, 4.497, 14.527], [6.611, 0.072, 14.269], [4.276, 1.149, 13.074], [3.945, 4.795, 19.409], [5.402, 2.222, 15.093], [1.204, 5.145, 17.842], [9.473, 1.785, 16.14], [8.42, 6.353, 15.482], [5.94, 1.713, 13.427], [2.477, 2.566, 18.524], [6.033, 7.684, 14.344], [7.636, 7.841, 15.035], [1.0, 9.303, 16.325], [2.434, 7.571, 18.238], [1.752, 0.35, 16.513], [9.64, 7.164, 17.913], [1.039, 6.118, 15.393], [8.37, 0.441, 13.483]]}, "run_times": ["melt and quench of 2 cells with the learned potential PET-MAD, 64 runs (168 atoms): 2,478 to 6,967 s each on 4 vCPUs (AMD EPYC, Intel Xeon).", "r²SCAN relaxation, 127 runs (168 atoms): 91 to 1,007 s each on 16 vCPUs (AMD EPYC, Intel Xeon).", "HSE06 single point, 4 runs (168 atoms): 656 to 1,028 s each on 16 vCPUs (AMD EPYC, Intel Xeon)."]}